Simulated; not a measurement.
{"material": "amorphous SiO₂/largely crystalline HfO₂ with an oxide layer of 75% Li and 25% Pb", "family": "dipole layers between amorphous silica and largely crystalline hafnia", "design": {"dopant": "Li", "codopant": "Pb", "share": 25}, "added_cations_1e14_per_cm2": {"Li": 5.44, "Pb": 1.81}, "method": "Learned potentials made this structure. NEP89 quenched the two films, and PET-MAD relaxed them, and then, with every mass set to 25 u, melted the middle of the stack at 5000 K, held it at 3200 K for 4.5 ps, cooled it to 1400 K in 9 ps and then to 100 K, and relaxed it. r²SCAN at 500 eV (PAW, Γ point, dipole correction) then relaxed it for up to 12 steps, towards 0.12 eV/Å. Atoms tagged 0 stayed where the potentials put them, and those tagged 2 moved as one body. The undoped stacks' and crystalline oxides' values were calculated beforehand in the DFT code, with the same PAW files. A threshold shift is the vacuum step of a blank, which is the same stack with a layer of HfO₂, less this stack's.", "check_against_measurements": "This method missed its check: for six elements, differences between mean shifts were 0.32 V off, where 0.25 was allowed and predicting no change gives 0.44. That supports a large change's direction, and not its size. The other quantities are unchecked. No measured shift was compared for Li. No measured shift was compared for Pb.", "limits": "There is no silicon channel, gate metal or fixed charge, and the layer was put at the interface by hand. The potentials have no explicit long-range electrostatics. PET-MAD's energies favour large dipoles more than r²SCAN's do, so it probably exaggerates differences between layers. The slab's free faces can set its gap. The melt's height is fixed by an assumed volume for each oxide, which the added thickness mostly repeats.", "note": "This is one small glass. Its step scatters from glass to glass by 0.6 to 1.2 V, depending on the layer, so only the mean of many is a prediction. A state's shares are as the DFT code divides it among the atoms, and another division would give other shares.", "zero_of_the_shifts": "The blank only adds HfO₂ to HfO₂, which should shift nothing, yet its vacuum step lies 0.26 ± 0.05 V from that of the stack with no layer, for an unknown cause. So the zero of these shifts is unsure by about that much, and those from the blank were mostly more negative than the measured ones.", "threshold_shift_of_all_cells_V": {"mean": -0.996, "standard_error": 0.079, "cells": 126, "mean_from_the_stack_with_no_layer": -0.726}, "r2SCAN": {"vacuum_step_hafnia_less_silica_eV": 1.213, "slab_gap_eV": 2.977, "highest_filled_state_shares": {"O": 0.95, "Si": 0.0, "Hf": 0.05, "Li": 0.0, "Pb": 0.0}, "lowest_empty_state_shares": {"O": 0.66, "Si": 0.29, "Hf": 0.01, "Li": 0.04, "Pb": 0.01}, "threshold_shift_V": -3.004, "largest_force_left_eV_per_angstrom": 0.107, "dopants": {"Li": {"effective_coordination_number": 2.81, "oxygen_bond_angstrom": 1.947, "share_of_its_oxygens_on_Si": 0.58, "share_of_its_oxygens_on_Hf": 0.68}, "Pb": {"effective_coordination_number": 2.85, "oxygen_bond_angstrom": 2.296, "share_of_its_oxygens_on_Si": 0.71, "share_of_its_oxygens_on_Hf": 0.57}}, "Si_O_Si_bridges": 41, "oxygens_on_one_Si": 14, "O_O_bonds": 0}, "structure_from_the_learned_potentials": {"cell_angstrom": [10.5, 10.5, 28.0], "elements": "O O Si O Si O Si O O O O Si O Si O O Si O O O O O O Si O O O O Si O O O Si Si Si O O Si O O Si O Si O O Si Si O O Si O Si Si O Si Si O O O O O O O O O O O Si O O Si Si Hf O O Hf O Hf Hf O O O O O O Hf O Hf O O O O O Hf Hf O Hf Hf O O Hf Hf O O Hf Hf Hf O O Hf O Hf O O O O O O Hf Hf O O O Hf O Hf O O O O O O O O O O O O Hf O O O Hf Hf Li Li Pb O O O Li O Li O Li Li Pb", "tags": "1110001100010010101011111100111101111010010011000101000010111001101101012222221122122222112122221221112112112121112222121212112111211111211211211111111111111", "positions_angstrom": [[7.17, 2.641, 10.46], [4.997, 3.594, 9.445], [3.456, 6.13, 11.585], [10.055, 2.446, 8.952], [4.059, 4.326, 6.002], [10.076, 6.903, 7.793], [2.874, 8.239, 15.577], [8.849, 9.05, 13.224], [9.13, 8.247, 5.915], [6.52, 6.773, 7.757], [8.006, 0.011, 5.847], [4.546, 8.658, 10.88], [5.602, 4.932, 5.936], [1.937, 6.441, 5.694], [3.41, 5.577, 10.044], [5.473, 0.71, 6.584], [6.953, 2.128, 12.046], [7.048, 4.171, 7.989], [2.034, 6.852, 11.871], [9.766, 10.467, 7.7], [9.38, 0.583, 10.263], [5.446, 8.311, 9.613], [5.062, 9.874, 11.804], [2.789, 1.621, 9.414], [2.432, 3.233, 9.447], [6.829, 5.274, 10.333], [3.003, 5.303, 5.156], [2.064, 6.485, 7.319], [1.646, 8.189, 11.028], [5.384, 1.959, 12.409], [1.432, 0.989, 10.041], [7.3, 3.964, 15.768], [3.913, 1.186, 6.428], [8.193, 6.111, 10.659], [6.573, 3.872, 9.546], [3.079, 0.623, 13.044], [3.812, 5.121, 12.766], [9.46, 9.825, 6.21], [7.736, 3.252, 12.909], [7.665, 1.368, 8.041], [1.809, 9.397, 5.951], [7.998, 7.568, 9.871], [6.841, 5.403, 6.933], [6.835, 9.361, 7.96], [4.596, 7.286, 11.719], [0.076, 1.756, 10.424], [6.793, 7.977, 8.815], [0.389, 10.054, 5.426], [3.007, 0.001, 5.719], [4.264, 0.825, 12.005], [3.948, 2.685, 5.71], [3.603, 4.302, 9.081], [1.074, 7.456, 8.154], [0.328, 6.162, 5.389], [9.141, 1.09, 8.716], [9.542, 6.713, 6.267], [5.791, 6.499, 13.989], [3.537, 4.511, 7.482], [3.929, 1.212, 10.445], [7.632, 0.708, 12.461], [10.474, 2.732, 11.647], [3.166, 1.264, 7.874], [1.465, 8.93, 7.514], [8.319, 0.538, 15.062], [3.003, 8.917, 10.471], [2.218, 7.992, 5.189], [0.656, 9.153, 11.78], [7.822, 10.206, 13.773], [8.254, 5.712, 6.154], [0.97, 7.52, 9.718], [6.946, 0.243, 7.09], [4.316, 5.876, 14.173], [9.899, 8.856, 22.407], [2.895, 2.358, 20.838], [8.144, 4.762, 22.834], [8.148, 0.948, 21.318], [9.893, 2.36, 20.835], [4.646, 0.948, 21.322], [4.796, 0.149, 17.295], [8.192, 1.13, 19.121], [2.896, 7.606, 20.822], [1.147, 10.0, 22.839], [8.119, 6.792, 19.049], [8.15, 10.004, 22.839], [9.897, 5.079, 21.019], [6.398, 8.857, 22.411], [6.396, 10.333, 21.029], [1.149, 6.194, 21.302], [4.617, 1.565, 15.676], [0.957, 3.602, 18.028], [4.644, 10.004, 22.844], [1.301, 8.84, 18.729], [9.902, 7.606, 20.819], [2.898, 3.612, 22.42], [6.396, 3.615, 22.415], [8.145, 2.318, 22.791], [0.972, 10.436, 17.62], [9.895, 3.613, 22.417], [9.898, 10.333, 21.023], [9.965, 1.342, 17.074], [7.561, 7.368, 13.874], [5.418, 3.321, 15.999], [4.648, 2.316, 22.795], [4.884, 1.172, 19.1], [6.143, 7.707, 18.619], [1.147, 0.947, 21.317], [9.968, 2.607, 18.704], [1.209, 6.366, 19.227], [1.147, 7.558, 22.777], [7.969, 5.466, 16.987], [1.147, 4.756, 22.835], [9.401, 4.243, 12.546], [6.324, 6.505, 17.116], [2.588, 7.211, 16.788], [6.397, 5.08, 21.014], [8.15, 7.564, 22.773], [6.392, 2.359, 20.835], [2.899, 5.077, 21.021], [2.914, 7.517, 18.754], [8.148, 6.197, 21.3], [4.193, 4.726, 15.261], [4.648, 4.761, 22.836], [1.544, 9.172, 15.311], [2.897, 8.855, 22.409], [0.949, 1.121, 19.221], [8.202, 0.176, 17.162], [1.143, 2.313, 22.792], [4.601, 6.444, 19.229], [6.605, 1.51, 17.077], [9.571, 9.206, 17.562], [6.399, 7.61, 20.821], [9.933, 6.061, 17.276], [2.764, 0.578, 17.233], [3.342, 7.208, 14.355], [6.604, 9.209, 14.157], [10.086, 4.103, 14.253], [4.651, 7.563, 22.773], [5.242, 3.725, 17.879], [6.52, 2.545, 18.798], [2.897, 10.331, 21.026], [4.114, 9.285, 15.679], [4.367, 8.902, 18.449], [4.648, 6.196, 21.3], [10.075, 7.498, 18.651], [8.575, 2.818, 14.974], [3.35, 0.532, 14.98], [0.782, 10.452, 13.612], [8.409, 6.593, 15.319], [8.245, 3.768, 18.397], [6.668, 9.423, 17.561], [10.382, 4.346, 9.102], [9.47, 5.165, 10.421], [2.68, 2.193, 18.83], [8.333, 6.244, 12.289], [9.325, 9.377, 11.399], [4.886, 8.719, 14.051], [1.157, 4.946, 16.292]]}, "structure_after_r2SCAN": {"cell_angstrom": [10.5, 10.5, 28.0], "elements": "O O Si O Si O Si O O O O Si O Si O O Si O O O O O O Si O O O O Si O O O Si Si Si O O Si O O Si O Si O O Si Si O O Si O Si Si O Si Si O O O O O O O O O O O Si O O Si Si Hf O O Hf O Hf Hf O O O O O O Hf O Hf O O O O O Hf Hf O Hf Hf O O Hf Hf O O Hf Hf Hf O O Hf O Hf O O O O O O Hf Hf O O O Hf O Hf O O O O O O O O O O O O Hf O O O Hf Hf Li Li Pb O O O Li O Li O Li Li Pb", "tags": "1110001100010010101011111100111101111010010011000101000010111001101101012222221122122222112122221221112112112121112222121212112111211111211211211111111111111", "positions_angstrom": [[7.246, 2.676, 10.445], [5.035, 3.608, 9.444], [3.537, 6.161, 11.621], [10.055, 2.446, 8.952], [4.059, 4.326, 6.002], [10.076, 6.903, 7.793], [3.08, 8.378, 15.608], [9.034, 9.193, 13.274], [9.13, 8.247, 5.915], [6.52, 6.773, 7.757], [8.006, 0.011, 5.847], [4.594, 8.688, 10.875], [5.602, 4.932, 5.936], [1.937, 6.441, 5.694], [3.464, 5.578, 10.079], [5.473, 0.71, 6.584], [7.052, 2.202, 12.055], [7.048, 4.171, 7.989], [2.104, 6.871, 11.882], [9.766, 10.467, 7.7], [9.398, 0.58, 10.255], [5.435, 8.308, 9.579], [5.164, 9.914, 11.748], [2.81, 1.633, 9.423], [2.468, 3.244, 9.446], [6.857, 5.309, 10.34], [3.003, 5.303, 5.156], [2.064, 6.485, 7.319], [1.704, 8.2, 11.029], [5.478, 2.003, 12.354], [1.445, 1.008, 10.031], [7.592, 4.164, 15.815], [3.913, 1.186, 6.428], [8.233, 6.146, 10.652], [6.608, 3.902, 9.564], [3.214, 0.676, 13.055], [3.946, 5.206, 12.828], [9.46, 9.825, 6.21], [7.776, 3.371, 12.897], [7.665, 1.368, 8.041], [1.809, 9.397, 5.951], [8.009, 7.592, 9.849], [6.841, 5.403, 6.933], [6.835, 9.361, 7.96], [4.663, 7.325, 11.712], [0.085, 1.765, 10.427], [6.793, 7.977, 8.815], [0.389, 10.054, 5.426], [3.007, 0.001, 5.719], [4.367, 0.858, 11.986], [3.948, 2.685, 5.71], [3.638, 4.316, 9.096], [1.074, 7.456, 8.154], [0.328, 6.162, 5.389], [9.141, 1.09, 8.716], [9.542, 6.713, 6.267], [5.966, 6.67, 13.96], [3.537, 4.511, 7.482], [3.967, 1.227, 10.43], [7.767, 0.809, 12.49], [10.486, 2.76, 11.628], [3.166, 1.264, 7.874], [1.465, 8.93, 7.514], [8.552, 0.704, 15.083], [3.051, 8.939, 10.469], [2.218, 7.992, 5.189], [0.737, 9.191, 11.763], [8.004, 10.349, 13.832], [8.254, 5.712, 6.154], [1.021, 7.519, 9.717], [6.946, 0.243, 7.09], [4.512, 6.004, 14.198], [10.182, 9.116, 22.459], [3.179, 2.619, 20.89], [8.428, 5.023, 22.885], [8.431, 1.208, 21.37], [10.177, 2.621, 20.887], [4.93, 1.208, 21.373], [5.048, 0.359, 17.345], [8.464, 1.377, 19.163], [3.179, 7.866, 20.874], [1.43, 10.26, 22.891], [8.394, 7.04, 19.1], [8.434, 10.265, 22.891], [10.181, 5.339, 21.071], [6.681, 9.117, 22.463], [6.679, 10.593, 21.081], [1.432, 6.454, 21.353], [4.892, 1.734, 15.692], [1.21, 3.885, 18.093], [4.927, 10.264, 22.896], [1.58, 9.088, 18.772], [10.186, 7.867, 20.871], [3.181, 3.872, 22.472], [6.68, 3.875, 22.467], [8.428, 2.579, 22.842], [1.22, 10.696, 17.7], [10.179, 3.873, 22.469], [10.182, 10.593, 21.075], [10.211, 1.607, 17.116], [7.766, 7.504, 13.89], [5.725, 3.481, 16.045], [4.932, 2.577, 22.847], [5.155, 1.41, 19.117], [6.424, 7.938, 18.671], [1.431, 1.208, 21.369], [10.232, 2.868, 18.762], [1.477, 6.616, 19.269], [1.43, 7.818, 22.829], [8.24, 5.685, 17.037], [1.431, 5.017, 22.887], [9.474, 4.316, 12.555], [6.631, 6.77, 17.138], [2.811, 7.37, 16.843], [6.68, 5.34, 21.065], [8.433, 7.824, 22.824], [6.676, 2.619, 20.886], [3.182, 5.337, 21.073], [3.19, 7.751, 18.815], [8.431, 6.457, 21.351], [4.468, 4.877, 15.31], [4.932, 5.021, 22.887], [1.732, 9.258, 15.304], [3.18, 9.115, 22.461], [1.235, 1.396, 19.263], [8.463, 0.414, 17.229], [1.426, 2.574, 22.844], [4.886, 6.693, 19.269], [6.89, 1.768, 17.103], [9.841, 9.458, 17.619], [6.682, 7.87, 20.872], [10.187, 6.334, 17.297], [3.008, 0.756, 17.215], [3.527, 7.325, 14.39], [6.8, 9.348, 14.223], [10.224, 4.153, 14.208], [4.934, 7.824, 22.824], [5.523, 3.95, 17.906], [6.79, 2.782, 18.852], [3.18, 10.592, 21.078], [4.314, 9.422, 15.706], [4.627, 9.131, 18.475], [4.931, 6.456, 21.352], [10.351, 7.748, 18.71], [8.879, 2.939, 15.114], [3.607, 0.684, 15.008], [0.941, 10.494, 13.654], [8.668, 6.699, 15.269], [8.512, 4.015, 18.448], [6.929, 9.67, 17.618], [10.37, 4.329, 9.071], [9.488, 5.198, 10.356], [2.967, 2.49, 18.925], [8.435, 6.339, 12.265], [9.427, 9.457, 11.453], [5.125, 8.738, 14.17], [1.412, 5.21, 16.359]]}, "run_times": ["melt and quench of 2 cells with the learned potential PET-MAD, 64 runs (157 atoms): 3,296 to 5,521 s each on 4 vCPUs (AMD EPYC, Intel Xeon).", "r²SCAN relaxation, 126 runs (157 atoms): 100 to 691 s each on 16 vCPUs (AMD EPYC, Intel Xeon).", "HSE06 single point, 4 runs (157 atoms): 333 to 671 s each on 16 vCPUs (AMD EPYC, Intel Xeon)."]}